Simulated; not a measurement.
{"formula": "Sr3AlGe3", "space_group": "C2/m", "property": "orbital make-up of the electronic states", "method": {"name": "r²SCAN, with Löwdin's projections of the states", "program": "our DFT code", "known_error": "In our tests on 61 crystals, our DFT code and VASP agreed within 0.05 eV on a centre and 1 point on a share nine times in ten, but another choice of orbitals often changes a share by 10 to 60% of itself, and typically moves a centre by 0.1 eV, or by 0.3 for an early metal's d and 0.7 for a metal's p."}, "notes": ["Our DFT code projects the states on free atoms' orbitals, made orthogonal by Löwdin's method, and our own script averages over energy, so counts and shares are approximate.", "A shell's centre is the mean energy of the middle 80% of its filled states, over all its element's atoms, and its marks are the means around their 10% and 90% points. Its count includes its share of the bonds, so a formally empty shell has one too.", "Energies are from the Fermi level, and states are counted down to −17 eV. A shell may have gaps between its marks, so its centre is a mean and needn't be a level. Weight in a distant band can pull a mark far out, and the centre too.", "Densities of states are of both spins, and are converged to about 5%, except beside narrow peaks and in dips. Those at the Fermi level are averaged over about 0.1 eV, so beside a steep edge they take in its tail.", "The rest of the states lies in shells that aren't named, such as most elements' outer s, or in no orbital, as between the atoms. Most metals' empty p shells aren't projected on, so their neighbours' counts and shares take in part of that weight.", "The empty d shell of Sr is projected on for the shares, and not for the counts.", "The d shell of Sr is wide enough to take in part of the neighbours' states, so its weight at the Fermi level can be too high."], "structure": {"cell": {"a": 11.837, "b": 4.652, "c": 14.623, "beta": 110.03}, "sites": [["Sr", "4i", 0.0188, 0, 0.3844], ["Sr", "4i", 0.1027, 0, 0.9223], ["Sr", "4i", 0.2325, 0, 0.2261], ["Al", "4i", 0.2787, 0, 0.603], ["Ge", "4i", 0.3327, 0, 0.4473], ["Ge", "4i", 0.3999, 0, 0.9239], ["Ge", "4i", 0.4686, 0, 0.77]], "relaxed_in": "r²SCAN", "starting_structure": "a calculated one from the Alexandria database"}, "values": {"filled_shells": {"Al 3p": {"electrons_per_atom": 2.2, "centre_eV": -3.86, "lower_mark_eV": -9.1, "upper_mark_eV": -1.2}, "Ge 4s": {"electrons_per_atom": 1.5, "centre_eV": -8.43, "lower_mark_eV": -10.2, "upper_mark_eV": -4.5}, "Ge 4p": {"electrons_per_atom": 3.6, "centre_eV": -2.33, "lower_mark_eV": -5.2, "upper_mark_eV": -0.9}}, "states_at_the_fermi_level_per_eV_per_atom": 0.22, "mean_states_per_eV_per_atom_in_ranges_from_the_fermi_level": {"−1.5 to 0 eV": 0.36, "−0.3 to 0 eV": 0.17, "0 to 0.3 eV": 0.33, "0 to 1.5 eV": 0.51}, "shares_at_the_fermi_level_percent": {"Sr 4d": 51, "Ge 4p": 25, "Al 3p": 8, "Ge 4s": 4, "the rest": 12}, "states_at_the_fermi_level_per_eV_per_atom_of_its_element": {"Sr 4d": 0.26, "Al 3p": 0.13, "Ge 4s": 0.022, "Ge 4p": 0.13}}, "ground_state": {"method": "r²SCAN", "program": "our DFT code", "energy_above_hull_meV_per_atom": 26, "magnetic_order": "none"}, "notes_on_the_results": {"notes": ["Within 1.5 eV of the Fermi level the density of states, per eV and atom and averaged over about 0.1 eV, is highest (0.79) at the lower end of that range. Within 1.5 eV of the Fermi level it is lowest (0.15) at −0.15 eV."]}, "run_times": {"this_property": ["Our DFT code, r²SCAN single point with density of states, 2 runs (14 atoms, 8×8×8 k-mesh, 16×16×16 k-mesh for the density of states): 3.0 to 7.2 min each on 16 vCPUs.", "Of these, the runs added for the analysis of the shells (methods run: r²SCAN) used 1.9 vCPU-hours.", "Of these, the runs added for the analysis of the Fermi level (methods run: r²SCAN) used 48 vCPU-minutes.", "A calculation may also rest on runs that weren't added for it."]}}